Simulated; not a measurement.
{"formula": "LiScPu2O8", "space_group": "Cmmm", "property": "magnetic ordering temperature, exchange couplings and magnons", "method": {"name": "r²SCAN+U (U = 1 eV on Pu) fit to collinear orders' energies, with a classical Monte Carlo", "program": "The DFT code and UppASD 6.0.2", "known_error": "Our tests had too few crystals with such spins to give its error."}, "notes": ["The couplings are from the energies of collinear orders, with the relaxed crystal held. 17 runs were made, in cells of up to 24 atoms. The k-meshes have 32 to 72 points. The order's distortion, which is averaged out of the structure, is left out of these runs too. It lowers the calculated order, so the model can understate that order's stability and its ordering temperature.", "The Curie–Weiss temperature is much rougher than an ordering temperature, and can have the wrong sign where couplings compete.", "With the same couplings, quantum spins S would have mean-field and Curie–Weiss temperatures (S + 1)/S times as large as these classical ones.", "With a U the couplings and magnons may still be too strong. Classical spins order too low, which can hide that in the temperature.", "The remaining notes are on the crystal's structure and ground state.", "r²SCAN+U can choose the wrong magnetic order, or give one to a crystal that really has none."], "caution": "Some of these results are doubtful; see the notes after them.", "values": {"neel_temperature_K": null}, "structure": {"cell": {"a": 6.527, "b": 6.746, "c": 6.888}, "sites": [["Li", "2a", 0, 0, 0], ["Sc", "2d", 0, 0, 0.5], ["Pu", "4l", 0, 0.5, 0.2457], ["O", "4i", 0, 0.3107, 0], ["O", "4j", 0, 0.3028, 0.5], ["O", "8o", 0.2082, 0, 0.256]], "relaxed_in": "r²SCAN+U (U = 1 eV on Pu)", "starting_structure": "a calculated one from the Alexandria database"}, "ground_state": {"method": "r²SCAN+U", "program": "dft", "energy_above_hull_meV_per_atom": 124, "magnetic_order": "antiferromagnetic"}, "notes_on_the_results": {"notes": ["Because of the f moments of Pu, none of the figures below is given as a value.", "They are fitted to E = −Σ J e·e over pairs of unit vectors, so a positive J favours parallel spins. There are 7 couplings, out to 6.9 Å, which take in those of longer bonds. Of the couplings, 2 are too small to tell from none, and taken as none. The fit has no separate term for one bond within that reach, at 6.75 Å, so its coupling is either missing or taken in by others. The fit misses the energies by 0.32 meV per spin, where those energies span 70 meV per spin. The spins are Pu 2.0 μB, by the orders' net moments. Spin–orbit coupling is left out, and the functional describes the f moments of Pu badly, so what follows may be far from the truth.", "The chief couplings in meV, each with the first atom's number of such neighbours and how their spins lie: Pu–Pu +48.9 (1 at 3.38 Å, parallel), +17.2 (1 at 3.50 Å, parallel), +0.23 (4 at 4.69 Å, half opposed), −1.6 (2 at 6.53 Å, opposed), +1.5 (2 at 6.89 Å, parallel).", "All of one atom's couplings add up to: Pu +72.3 meV. In such a sum each counts as positive where it favours this order. In the model, parallel spins lie 2.8 meV per spin above this order, with the structure held.", "In the model this order is stable against every small turn, so no spiral, canting or other order lies lower.", "In a classical Monte Carlo (UppASD) it orders at 41 K, against 280 K in mean field. Its couplings of over a twentieth of the strongest join the spins only into chains. The Monte Carlo's figure then rests on what little holds the order together, and on the shape of the sample that was simulated, so it isn't given as a value. Whether and where the real crystal orders would also depend on quantum fluctuations and on the anisotropy, which is left out. The Curie–Weiss temperature is +258 K for these classical spins.", "Magnons, by UppASD's linear spin-wave theory without anisotropy: their band is 136 meV wide, and long waves travel at 7.0 km/s in the fastest direction. The long waves' speed in the slowest direction couldn't be settled.", "The remaining notes are on the crystal's structure and ground state.", "The ground state's moments on plutonium are the spins alone, without the orbital moments that spin–orbit coupling brings. The real moments on plutonium, and their order, may be quite different, or they may vanish.", "An order of the f orbitals strains the crystal by up to 0.8% and shifts atoms by up to 0.05 Å, which is averaged out in the structure that is given."]}, "run_times": {"this_property": ["r²SCAN+U single point, 4 runs (24 atoms, 36 k-points, spin-polarised): 24 to 37 s each on 16 vCPUs (Intel Xeon), summing to 2.0 min.", "r²SCAN+U single point, 13 runs (spin-polarised): from 59 s to 2.0 min (both of those: 24 atoms, 36 k-points) on 4 vCPUs (Intel Xeon), summing to 19 min.", "UppASD, classical Heisenberg Monte Carlo temperature scan with the model's ground state and spin waves (4 spins and 20 couplings per cell, supercells of some thousands of spins): 21 s on 16 vCPUs (Intel Xeon).", "Together these used 1.9 vCPU-hours."]}}